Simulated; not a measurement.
{"formula": "CuSeF6", "space_group": "P-1", "property": "band gap and magnetic moments under pressure", "method": {"name": "r²SCAN, from cells of slightly less and more volume with the shape and atoms relaxed, at 0 K", "program": "dft", "known_error": "In our tests of r²SCAN on nine mostly stiff crystals without moments, the gap's dE/d ln V was on average 1.0 eV from the measured one and its dE/dP 7 meV per GPa, though a soft crystal's error per GPa can be many times that, and those tests say nothing of a magnet's slopes."}, "notes": ["The remaining notes are on the crystal's structure and ground state.", "r²SCAN can choose the wrong magnetic order, or give one to a crystal that really has none."], "caution": "The crystal's structure or ground state is in some doubt; see the notes after the results.", "structure": {"cell": {"a": 4.995, "b": 5.083, "c": 5.375, "alpha": 62.97, "beta": 89.66, "gamma": 61.83}, "sites": [["Cu", "1a", 0, 0, 0], ["Se", "1f", 0.5, 0, 0.5], ["F", "2i", 0.1253, 0.1264, 0.247], ["F", "2i", 0.2441, 0.1363, 0.7476], ["F", "2i", 0.408, 0.4597, 0.2684]], "relaxed_in": "r²SCAN", "starting_structure": "a calculated one from the Alexandria database"}, "values": {"gap_slope_with_pressure_meV_per_GPa": 64.4, "gap_slope_with_log_volume_eV": -1.36, "least_direct_gap_slope_with_log_volume_eV": -1.01, "log_moment_slope_with_log_volume": -0.21, "hydrostatic_bulk_modulus_GPa": 21.1}, "ground_state": {"method": "r²SCAN", "program": "dft", "energy_above_hull_meV_per_atom": 142, "band_gap_eV": 0.37, "magnetic_order": "antiferromagnetic"}, "notes_on_the_results": {"notes": ["With 1% less and more volume (steps of 0.01 in ln V), and the shape and atoms relaxed, in the same magnetic order, the pressure changes by +0.22 and −0.20 GPa, which is a bulk modulus of 21.1 GPa. Each 1% of volume changes a by 0.48%, b by 0.59% and c by 0.09%, and the angles too.", "The r²SCAN gap changes by +13 meV when squeezed and by −14 meV when stretched, so dE/d ln V is −1.36 eV and dE/dP is 64.4 meV per GPa.", "The least direct gap changes by +10 meV when squeezed and by −10 meV when stretched, so its dE/d ln V is −1.01 eV and its dE/dP is 47.6 meV per GPa.", "The integral of the spin density's size, which is 0.13 μB per atom, changes by +0.21% when squeezed and by −0.22% when stretched, so d ln m/d ln V is −0.21.", "The remaining notes are on the crystal's structure and ground state.", "The crystal's relaxation began in space group R-3 with 8 atoms in the primitive cell, and didn't keep that symmetry.", "Without a U, the gap in r²SCAN of a compound with moments on an open d shell can be several times too narrow."]}, "run_times": {"this_property": ["r²SCAN relaxation in a fixed cell, 9 runs (16 atoms, 196 k-points, spin-polarised): from 11 s (1 step) to 65 s (5 steps) on 16 vCPUs, summing to 4.7 min.", "r²SCAN single point with band energies, 3 runs (16 atoms, 196 k-points, spin-polarised): from 21 s (bands at 75 k-points) to 38 s (bands at 97 k-points) on 16 vCPUs (Intel Xeon), summing to 89 s.", "Together these used 99 vCPU-minutes."]}}